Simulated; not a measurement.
{"material": "amorphous Hf₀.₈Ga₀.₂O₁.₉ on GaN", "family": "amorphous insulators on GaN and silicon carbide", "design": {"channel": "GaN", "host": "Hf", "guest": "Ga", "share": 0.2, "nitrogen": 0}, "what": "one periodic stack of amorphous Hf₀.₈Ga₀.₂O₁.₉ and GaN(0001), with two interfaces", "formula": "Ga128Hf32H18N120O85", "method": "Quenched from the melt with the learned potential PET-MAD, and partly relaxed in r²SCAN with the channel's inner planes held. The barriers use this stack's line-up, HSE06 edges for the channel, and dielectric-dependent PBE0 edges for the vibrating glass. The channel is two mirrored halves, whose backs are capped with hydrogen and face each other across a gap.", "check_against_measurements": {"summary": "Barriers for holes were compared with 18 photoemission values from three groups, mostly of simple oxides on GaN. A change of insulator within one group's values was 0.63 eV off, against 1.03 eV for predicting no change, but among the metal oxides alone it was hardly better than predicting no change. Barriers for electrons failed the same check (1.6 eV off, no better than no change), and oxynitrides, the interface's own dipole and the other properties are unchecked.", "properties": {"barrier for holes": {"bar": "missed, with an error in a change of 0.63 eV, where 0.5 was allowed and predicting no change gives 1.03", "least_change_taken_as_resolved": "0.65 eV"}}, "failed": {"barrier for electrons": "an error in a change of 1.63 eV, against a bar of 0.50 and 1.60 for predicting no change"}}, "known_limit": "Against 12 measured cases on GaN and SiC, ten of this method's conduction edges were within about 0.8 eV, as often high as low. MgO's was about 3 eV too low, and that of an oxide of Al and Ti 1.5 eV too high. So a change in the barrier for electrons between insulators was no better than predicting none.", "caveats": ["By our own rule, a cell is partly crystallised if its cations' strongest Bragg peak is over half a perfect crystal's. Glassy ones have 0.15 to 0.4 of it, and some lie between.", "The hybrid's gaps of these glasses can miss those of real films by about 2 eV either way. Silica's is 9.9 eV against a measured 8.9 (Afanas'ev and Stesmans, 2000), and MgO's barriers on GaN are 2.3 eV for holes and 0.1 for electrons, against a measured 1.2 and 2.8 (Supardan and colleagues, 2019)."], "against_photoemission": "This very pair wasn't compared. In the check's HfO₂ on GaN, the barrier for holes is 0.31 eV above the median of 2 series of measurements (whose values span 1.3 eV). This design may miss by another amount.", "quench_ps": 13.8, "partly_crystallised": false, "strongest_bragg_peak_of_the_cations": 0.247, "barriers_ev": {"electrons": 1.271, "holes": 1.294}, "r2scan_gap_at_one_k_point_ev": 2.078, "largest_force_left_ev_angstrom": 0.035, "structure_from_learned_potential": {"lattice_angstrom": [[9.567, 5.524, 0.0], [-9.567, 5.524, 0.0], [0.0, 0.0, 46.33]], "sites_fractional": [["Ga", 0.9966, 0.4978, 0.6057], ["Ga", 0.1674, 0.832, 0.6066], ["Ga", 0.9994, 0.9998, 0.6054], ["Ga", 0.1694, 0.3355, 0.6043], ["Ga", 0.3316, 0.6642, 0.6046], ["Ga", 0.3311, 0.1653, 0.6061], ["Ga", 0.4996, 0.4984, 0.6071], ["Ga", 0.6637, 0.8293, 0.6059], ["Ga", 0.4977, 0.9984, 0.6055], ["Ga", 0.666, 0.3319, 0.6062], ["Ga", 0.8322, 0.6668, 0.6059], ["Ga", 0.8353, 0.1669, 0.6065], ["N", 0.1639, 0.664, 0.592], ["N", 0.3306, 0.9974, 0.5916], ["N", 0.165, 0.1646, 0.5916], ["N", 0.335, 0.5004, 0.5911], ["N", 0.5002, 0.8331, 0.5918], ["N", 0.4999, 0.3321, 0.5923], ["N", 0.6672, 0.6658, 0.5917], ["N", 0.8308, 0.9983, 0.5925], ["N", 0.6675, 0.1648, 0.5925], ["N", 0.8303, 0.4996, 0.592], ["N", 0.0014, 0.8337, 0.5925], ["N", 0.9992, 0.3336, 0.5916], ["Ga", 0.1662, 0.6663, 0.5498], ["Ga", 0.3327, 0.9996, 0.5498], ["Ga", 0.1668, 0.1662, 0.5496], ["Ga", 0.3341, 0.5002, 0.5494], ["Ga", 0.5005, 0.8336, 0.5497], ["Ga", 0.5001, 0.3336, 0.5502], ["Ga", 0.6665, 0.6663, 0.5498], ["Ga", 0.8327, 0.9998, 0.55], ["Ga", 0.667, 0.1665, 0.5501], ["Ga", 0.8326, 0.4999, 0.5498], ["Ga", 0.0005, 0.8334, 0.55], ["Ga", 0.9998, 0.3334, 0.5496], ["N", 0.0, 0.5, 0.5357], ["N", 0.1667, 0.8333, 0.5357], ["N", 0.0, 0.0, 0.5357], ["N", 0.1667, 0.3333, 0.5357], ["N", 0.3333, 0.6667, 0.5357], ["N", 0.3333, 0.1667, 0.5357], ["N", 0.5, 0.5, 0.5357], ["N", 0.6667, 0.8333, 0.5357], ["N", 0.5, 0.0, 0.5357], ["N", 0.6667, 0.3333, 0.5357], ["N", 0.8333, 0.6667, 0.5357], ["N", 0.8333, 0.1667, 0.5357], ["Ga", 0.0, 0.5, 0.4935], ["Ga", 0.1667, 0.8333, 0.4935], ["Ga", 0.0, 0.0, 0.4935], ["Ga", 0.1667, 0.3333, 0.4935], ["Ga", 0.3333, 0.6667, 0.4935], ["Ga", 0.3333, 0.1667, 0.4935], ["Ga", 0.5, 0.5, 0.4935], ["Ga", 0.6667, 0.8333, 0.4935], ["Ga", 0.5, 0.0, 0.4935], ["Ga", 0.6667, 0.3333, 0.4935], ["Ga", 0.8333, 0.6667, 0.4935], ["Ga", 0.8333, 0.1667, 0.4935], ["N", 0.1667, 0.6667, 0.4797], ["N", 0.3333, 1.0, 0.4797], ["N", 0.1667, 0.1667, 0.4797], ["N", 0.3333, 0.5, 0.4797], ["N", 0.5, 0.8333, 0.4797], ["N", 0.5, 0.3333, 0.4797], ["N", 0.6667, 0.6667, 0.4797], ["N", 0.8333, 1.0, 0.4797], ["N", 0.6667, 0.1667, 0.4797], ["N", 0.8333, 0.5, 0.4797], ["N", 0.0, 0.8333, 0.4797], ["N", 1.0, 0.3333, 0.4797], ["Ga", 0.1667, 0.6667, 0.4374], ["Ga", 0.3333, 1.0, 0.4374], ["Ga", 0.1667, 0.1667, 0.4374], ["Ga", 0.3333, 0.5, 0.4374], ["Ga", 0.5, 0.8333, 0.4374], ["Ga", 0.5, 0.3333, 0.4374], ["Ga", 0.6667, 0.6667, 0.4374], ["Ga", 0.8333, 1.0, 0.4374], ["Ga", 0.6667, 0.1667, 0.4374], ["Ga", 0.8333, 0.5, 0.4374], ["Ga", 0.0, 0.8333, 0.4374], ["Ga", 1.0, 0.3333, 0.4374], ["N", 0.0, 0.5, 0.4236], ["N", 0.1667, 0.8333, 0.4236], ["N", 0.0, 0.0, 0.4236], ["N", 0.1667, 0.3333, 0.4236], ["N", 0.3333, 0.6667, 0.4236], ["N", 0.3333, 0.1667, 0.4236], ["N", 0.5, 0.5, 0.4236], ["N", 0.6667, 0.8333, 0.4236], ["N", 0.5, 0.0, 0.4236], ["N", 0.6667, 0.3333, 0.4236], ["N", 0.8333, 0.6667, 0.4236], ["N", 0.8333, 0.1667, 0.4236], ["Ga", 0.0, 0.5, 0.3814], ["Ga", 0.1667, 0.8333, 0.3814], ["Ga", 0.0, 0.0, 0.3814], ["Ga", 0.1667, 0.3333, 0.3814], ["Ga", 0.3333, 0.6667, 0.3814], ["Ga", 0.3333, 0.1667, 0.3814], ["Ga", 0.5, 0.5, 0.3814], ["Ga", 0.6667, 0.8333, 0.3814], ["Ga", 0.5, 0.0, 0.3814], ["Ga", 0.6667, 0.3333, 0.3814], ["Ga", 0.8333, 0.6667, 0.3814], ["Ga", 0.8333, 0.1667, 0.3814], ["N", 0.1667, 0.6667, 0.3676], ["N", 0.3333, 1.0, 0.3676], ["N", 0.1667, 0.1667, 0.3676], ["N", 0.3333, 0.5, 0.3676], ["N", 0.5, 0.8333, 0.3676], ["N", 0.5, 0.3333, 0.3676], ["N", 0.6667, 0.6667, 0.3676], ["N", 0.8333, 1.0, 0.3676], ["N", 0.6667, 0.1667, 0.3676], ["N", 0.8333, 0.5, 0.3676], ["N", 0.0, 0.8333, 0.3676], ["N", 1.0, 0.3333, 0.3676], ["H", 0.3333, 1.0, 0.3455], ["H", 0.1667, 0.1667, 0.3455], ["H", 0.3333, 0.5, 0.3455], ["H", 0.5, 0.8333, 0.3455], ["H", 0.6667, 0.6667, 0.3455], ["H", 0.6667, 0.1667, 0.3455], ["H", 0.8333, 0.5, 0.3455], ["H", 0.0, 0.8333, 0.3455], ["H", 1.0, 0.3333, 0.3455], ["Ga", 0.9982, 0.5014, 0.0021], ["Ga", 0.1591, 0.8294, 0.0001], ["Ga", 0.9924, 0.9933, 0.9999], ["Ga", 0.1544, 0.3301, 0.0016], ["Ga", 0.3293, 0.6635, 0.9993], ["Ga", 0.3285, 0.1656, 0.0011], ["Ga", 0.4943, 0.4967, 0.9984], ["Ga", 0.6607, 0.825, 0.9995], ["Ga", 0.4942, 0.9985, 0.0007], ["Ga", 0.6737, 0.3304, 0.9986], ["Ga", 0.8282, 0.6645, 0.9997], ["Ga", 0.8246, 0.1522, 0.0045], ["N", 0.1656, 0.6674, 0.0142], ["N", 0.3261, 0.9965, 0.0139], ["N", 0.1601, 0.1642, 0.0139], ["N", 0.3254, 0.4949, 0.0136], ["N", 0.4959, 0.8314, 0.013], ["N", 0.5024, 0.3312, 0.0115], ["N", 0.6604, 0.6603, 0.0138], ["N", 0.8269, 0.9871, 0.0155], ["N", 0.6608, 0.1615, 0.0148], ["N", 0.8302, 0.4993, 0.0138], ["N", 0.996, 0.8302, 0.0142], ["N", 0.9886, 0.3289, 0.0153], ["Ga", 0.1674, 0.6674, 0.0562], ["Ga", 0.3322, 0.9993, 0.056], ["Ga", 0.1654, 0.166, 0.0561], ["Ga", 0.3328, 0.4997, 0.0557], ["Ga", 0.4999, 0.8332, 0.0556], ["Ga", 0.5011, 0.3338, 0.055], ["Ga", 0.6661, 0.666, 0.0557], ["Ga", 0.8327, 0.9972, 0.0569], ["Ga", 0.6654, 0.1665, 0.0566], ["Ga", 0.8326, 0.5, 0.056], ["Ga", 0.9996, 0.833, 0.056], ["Ga", 0.9991, 0.3333, 0.057], ["N", 0.0, 0.5, 0.0699], ["N", 0.1667, 0.8333, 0.0699], ["N", 0.0, 0.0, 0.0699], ["N", 0.1667, 0.3333, 0.0699], ["N", 0.3333, 0.6667, 0.0699], ["N", 0.3333, 0.1667, 0.0699], ["N", 0.5, 0.5, 0.0699], ["N", 0.6667, 0.8333, 0.0699], ["N", 0.5, 0.0, 0.0699], ["N", 0.6667, 0.3333, 0.0699], ["N", 0.8333, 0.6667, 0.0699], ["N", 0.8333, 0.1667, 0.0699], ["Ga", 0.0, 0.5, 0.1121], ["Ga", 0.1667, 0.8333, 0.1121], ["Ga", 0.0, 0.0, 0.1121], ["Ga", 0.1667, 0.3333, 0.1121], ["Ga", 0.3333, 0.6667, 0.1121], ["Ga", 0.3333, 0.1667, 0.1121], ["Ga", 0.5, 0.5, 0.1121], ["Ga", 0.6667, 0.8333, 0.1121], ["Ga", 0.5, 0.0, 0.1121], ["Ga", 0.6667, 0.3333, 0.1121], ["Ga", 0.8333, 0.6667, 0.1121], ["Ga", 0.8333, 0.1667, 0.1121], ["N", 0.1667, 0.6667, 0.1259], ["N", 0.3333, 1.0, 0.1259], ["N", 0.1667, 0.1667, 0.1259], ["N", 0.3333, 0.5, 0.1259], ["N", 0.5, 0.8333, 0.1259], ["N", 0.5, 0.3333, 0.1259], ["N", 0.6667, 0.6667, 0.1259], ["N", 0.8333, 1.0, 0.1259], ["N", 0.6667, 0.1667, 0.1259], ["N", 0.8333, 0.5, 0.1259], ["N", 0.0, 0.8333, 0.1259], ["N", 1.0, 0.3333, 0.1259], ["Ga", 0.1667, 0.6667, 0.1682], ["Ga", 0.3333, 1.0, 0.1682], ["Ga", 0.1667, 0.1667, 0.1682], ["Ga", 0.3333, 0.5, 0.1682], ["Ga", 0.5, 0.8333, 0.1682], ["Ga", 0.5, 0.3333, 0.1682], ["Ga", 0.6667, 0.6667, 0.1682], ["Ga", 0.8333, 1.0, 0.1682], ["Ga", 0.6667, 0.1667, 0.1682], ["Ga", 0.8333, 0.5, 0.1682], ["Ga", 0.0, 0.8333, 0.1682], ["Ga", 1.0, 0.3333, 0.1682], ["N", 0.0, 0.5, 0.182], ["N", 0.1667, 0.8333, 0.182], ["N", 0.0, 0.0, 0.182], ["N", 0.1667, 0.3333, 0.182], ["N", 0.3333, 0.6667, 0.182], ["N", 0.3333, 0.1667, 0.182], ["N", 0.5, 0.5, 0.182], ["N", 0.6667, 0.8333, 0.182], ["N", 0.5, 0.0, 0.182], ["N", 0.6667, 0.3333, 0.182], ["N", 0.8333, 0.6667, 0.182], ["N", 0.8333, 0.1667, 0.182], ["Ga", 0.0, 0.5, 0.2242], ["Ga", 0.1667, 0.8333, 0.2242], ["Ga", 0.0, 0.0, 0.2242], ["Ga", 0.1667, 0.3333, 0.2242], ["Ga", 0.3333, 0.6667, 0.2242], ["Ga", 0.3333, 0.1667, 0.2242], ["Ga", 0.5, 0.5, 0.2242], ["Ga", 0.6667, 0.8333, 0.2242], ["Ga", 0.5, 0.0, 0.2242], ["Ga", 0.6667, 0.3333, 0.2242], ["Ga", 0.8333, 0.6667, 0.2242], ["Ga", 0.8333, 0.1667, 0.2242], ["N", 0.1667, 0.6667, 0.238], ["N", 0.3333, 1.0, 0.238], ["N", 0.1667, 0.1667, 0.238], ["N", 0.3333, 0.5, 0.238], ["N", 0.5, 0.8333, 0.238], ["N", 0.5, 0.3333, 0.238], ["N", 0.6667, 0.6667, 0.238], ["N", 0.8333, 1.0, 0.238], ["N", 0.6667, 0.1667, 0.238], ["N", 0.8333, 0.5, 0.238], ["N", 0.0, 0.8333, 0.238], ["N", 1.0, 0.3333, 0.238], ["H", 0.3333, 1.0, 0.2601], ["H", 0.1667, 0.1667, 0.2601], ["H", 0.3333, 0.5, 0.2601], ["H", 0.5, 0.8333, 0.2601], ["H", 0.6667, 0.6667, 0.2601], ["H", 0.6667, 0.1667, 0.2601], ["H", 0.8333, 0.5, 0.2601], ["H", 0.0, 0.8333, 0.2601], ["H", 1.0, 0.3333, 0.2601], ["O", 0.1702, 0.329, 0.6433], ["O", 0.1796, 0.2162, 0.7001], ["O", 0.4755, 0.9953, 0.6453], ["O", 0.4643, 0.3285, 0.8614], ["O", 0.1466, 0.0088, 0.9164], ["Hf", 0.8317, 0.3186, 0.673], ["O", 0.9968, 0.3133, 0.6966], ["O", 0.8658, 0.1868, 0.647], ["O", 0.323, 0.6655, 0.9594], ["O", 0.9998, 0.6567, 0.9091], ["O", 0.1467, 0.3719, 0.7438], ["Ga", 0.7599, 0.3873, 0.8243], ["O", 0.8577, 0.6952, 0.6462], ["O", 0.0728, 0.1955, 0.7832], ["Hf", 0.0447, 0.1532, 0.7359], ["O", 0.4693, 0.5046, 0.7538], ["Hf", 0.4997, 0.7024, 0.7266], ["Hf", 0.2879, 0.3483, 0.7834], ["Hf", 0.9206, 0.3038, 0.9438], ["O", 0.0915, 0.2946, 0.9629], ["Hf", 0.0397, 0.19, 0.668], ["O", 0.6796, 0.7988, 0.7603], ["O", 0.2344, 0.7571, 0.8564], ["O", 0.3028, 0.6156, 0.9055], ["O", 0.4238, 0.7565, 0.8032], ["O", 0.5829, 0.2204, 0.8224], ["O", 0.4605, 0.4615, 0.8096], ["O", 0.4587, 0.714, 0.8553], ["Hf", 0.2599, 0.6067, 0.8305], ["Hf", 0.9503, 0.5263, 0.8728], ["O", 0.8616, 0.1434, 0.7529], ["O", 0.0168, 0.8625, 0.8677], ["Hf", 0.1476, 0.3602, 0.8841], ["Hf", 0.3703, 0.3525, 0.716], ["O", 0.5395, 0.9912, 0.859], ["O", 0.2989, 0.154, 0.9612], ["Hf", 0.9546, 0.9935, 0.8755], ["O", 0.2735, 0.209, 0.751], ["O", 0.5286, 0.9116, 0.7437], ["Ga", 0.2872, 0.2013, 0.8461], ["O", 0.1633, 0.6679, 0.8015], ["O", 0.5047, 0.5105, 0.6458], ["O", 0.316, 0.0514, 0.8564], ["Hf", 0.6154, 0.8764, 0.8309], ["Hf", 0.09, 0.505, 0.7213], ["O", 0.8454, 0.682, 0.9607], ["O", 0.0201, 0.9719, 0.7533], ["O", 0.3945, 1.0, 0.6992], ["O", 0.4928, 0.2982, 0.7004], ["O", 0.9638, 0.4934, 0.6453], ["Hf", 0.4112, 0.8233, 0.8845], ["Hf", 0.3105, 0.7876, 0.7715], ["Ga", 0.6159, 0.1677, 0.9373], ["Hf", 0.4885, 0.1724, 0.6686], ["O", 0.4818, 0.7881, 0.6905], ["Hf", 0.1887, 0.006, 0.7784], ["O", 0.65, 0.7061, 0.8241], ["O", 0.1896, 0.4462, 0.8012], ["O", 0.4805, 0.0307, 0.9612], ["Ga", 0.5559, 0.1176, 0.79], ["O", 0.3029, 0.4558, 0.8547], ["O", 0.1232, 0.1813, 0.8621], ["Ga", 0.4754, 0.6403, 0.6626], ["O", 0.7342, 0.3179, 0.96], ["O", 0.9805, 0.1506, 0.9108], ["Ga", 0.5483, 0.0788, 0.7243], ["O", 0.2996, 0.6521, 0.7415], ["O", 0.2868, 0.8392, 0.9137], ["O", 0.5677, 0.8574, 0.9123], ["Ga", 0.16, 0.8709, 0.8468], ["Hf", 0.5078, 0.5389, 0.8554], ["Hf", 0.759, 0.9727, 0.9314], ["O", 0.2611, 0.3412, 0.914], ["O", 0.1514, 0.8258, 0.9587], ["Hf", 0.3104, 0.0061, 0.9352], ["O", 0.5516, 0.5924, 0.896], ["Hf", 0.9994, 0.6588, 0.6714], ["O", 0.6607, 0.8069, 0.6465], ["O", 0.9427, 0.772, 0.6982], ["O", 0.401, 0.5333, 0.6992], ["Hf", 0.3434, 0.8313, 0.6713], ["O", 0.8445, 0.8687, 0.9106], ["O", 0.1671, 0.8052, 0.647], ["O", 0.3391, 0.1605, 0.6451], ["O", 0.346, 0.6783, 0.6443], ["O", 0.9096, 0.0013, 0.7041], ["O", 0.6086, 0.193, 0.7552], ["O", 0.9118, 0.4915, 0.7002], ["O", 0.9783, 0.0014, 0.6464], ["Hf", 0.4817, 0.6434, 0.9316], ["O", 0.4777, 0.5138, 0.9601], ["Hf", 0.8262, 0.8357, 0.6693], ["O", 0.8123, 0.1132, 0.9654], ["Hf", 0.1639, 0.638, 0.9321], ["O", 0.9389, 0.5968, 0.8349], ["O", 0.6681, 0.177, 0.6947], ["Hf", 0.9776, 0.6528, 0.7894], ["O", 0.6535, 0.0168, 0.7989], ["O", 0.749, 0.3654, 0.8667], ["O", 0.6468, 0.8124, 0.9594], ["O", 0.0187, 0.5012, 0.9623], ["O", 0.0287, 0.43, 0.9098], ["Ga", 0.7018, 0.9825, 0.7626], ["Hf", 0.147, 0.1758, 0.9384], ["O", 0.7502, 0.1552, 0.917], ["Hf", 0.9679, 0.8065, 0.9323], ["O", 0.2759, 0.1799, 0.807], ["Hf", 0.6339, 0.6005, 0.7866], ["O", 0.3671, 0.9904, 0.7843], ["O", 0.0833, 0.8679, 0.8104], ["O", 0.0827, 0.4721, 0.8568], ["O", 0.9837, 0.9846, 0.9597], ["O", 0.7932, 0.964, 0.8531], ["O", 0.7391, 0.5056, 0.7999], ["O", 0.6687, 0.3081, 0.6464], ["O", 0.9953, 0.4986, 0.7599], ["O", 0.4832, 0.1424, 0.9095], ["Hf", 0.8581, 0.8115, 0.7322], ["O", 0.1364, 0.8058, 0.7609], ["Hf", 0.9922, 0.3262, 0.781], ["Hf", 0.5313, 0.1785, 0.8648], ["O", 0.8367, 0.6828, 0.764], ["O", 0.1707, 0.6787, 0.6948], ["O", 0.8699, 0.3236, 0.8105], ["O", 0.6877, 0.7371, 0.7053]]}, "structure_after_r2scan": {"lattice_angstrom": [[9.567, 5.524, 0.0], [-9.567, 5.524, 0.0], [0.0, 0.0, 46.33]], "sites_fractional": [["Ga", 0.9996, 0.5015, 0.6052], ["Ga", 0.1709, 0.8354, 0.6062], ["Ga", 0.0027, 0.0035, 0.6052], ["Ga", 0.1724, 0.3386, 0.6039], ["Ga", 0.3347, 0.6673, 0.6045], ["Ga", 0.3346, 0.1685, 0.6058], ["Ga", 0.5028, 0.5019, 0.6066], ["Ga", 0.6672, 0.8328, 0.6055], ["Ga", 0.501, 0.0018, 0.6052], ["Ga", 0.669, 0.3353, 0.6059], ["Ga", 0.8351, 0.6702, 0.6056], ["Ga", 0.8387, 0.1705, 0.6065], ["N", 0.1671, 0.6673, 0.5918], ["N", 0.3339, 0.0006, 0.5914], ["N", 0.1683, 0.1677, 0.5914], ["N", 0.3379, 0.5038, 0.5909], ["N", 0.5032, 0.8362, 0.5917], ["N", 0.503, 0.3354, 0.5921], ["N", 0.6705, 0.6692, 0.5914], ["N", 0.8342, 0.0019, 0.5924], ["N", 0.6708, 0.1682, 0.5924], ["N", 0.8331, 0.5029, 0.5919], ["N", 0.0045, 0.8371, 0.5924], ["N", 0.0022, 0.3368, 0.5915], ["Ga", 0.1667, 0.6668, 0.5497], ["Ga", 0.3331, 1.0, 0.5497], ["Ga", 0.1671, 0.1665, 0.5495], ["Ga", 0.3345, 0.5007, 0.5494], ["Ga", 0.5008, 0.834, 0.5496], ["Ga", 0.5005, 0.334, 0.5501], ["Ga", 0.667, 0.6667, 0.5497], ["Ga", 0.8331, 0.0003, 0.55], ["Ga", 0.6674, 0.1668, 0.55], ["Ga", 0.8328, 0.5004, 0.5497], ["Ga", 0.0009, 0.8339, 0.55], ["Ga", 0.0001, 0.3338, 0.5496], ["N", 0.0, 0.5, 0.5357], ["N", 0.1667, 0.8333, 0.5357], ["N", 0.0, 0.0, 0.5357], ["N", 0.1667, 0.3333, 0.5357], ["N", 0.3333, 0.6667, 0.5357], ["N", 0.3333, 0.1667, 0.5357], ["N", 0.5, 0.5, 0.5357], ["N", 0.6667, 0.8333, 0.5357], ["N", 0.5, 0.0, 0.5357], ["N", 0.6667, 0.3333, 0.5357], ["N", 0.8333, 0.6667, 0.5357], ["N", 0.8333, 0.1667, 0.5357], ["Ga", 0.0, 0.5, 0.4935], ["Ga", 0.1667, 0.8333, 0.4935], ["Ga", 0.0, 0.0, 0.4935], ["Ga", 0.1667, 0.3333, 0.4935], ["Ga", 0.3333, 0.6667, 0.4935], ["Ga", 0.3333, 0.1667, 0.4935], ["Ga", 0.5, 0.5, 0.4935], ["Ga", 0.6667, 0.8333, 0.4935], ["Ga", 0.5, 0.0, 0.4935], ["Ga", 0.6667, 0.3333, 0.4935], ["Ga", 0.8333, 0.6667, 0.4935], ["Ga", 0.8333, 0.1667, 0.4935], ["N", 0.1667, 0.6667, 0.4797], ["N", 0.3333, 1.0, 0.4797], ["N", 0.1667, 0.1667, 0.4797], ["N", 0.3333, 0.5, 0.4797], ["N", 0.5, 0.8333, 0.4797], ["N", 0.5, 0.3333, 0.4797], ["N", 0.6667, 0.6667, 0.4797], ["N", 0.8333, 1.0, 0.4797], ["N", 0.6667, 0.1667, 0.4797], ["N", 0.8333, 0.5, 0.4797], ["N", 0.0, 0.8333, 0.4797], ["N", 1.0, 0.3333, 0.4797], ["Ga", 0.1667, 0.6667, 0.4374], ["Ga", 0.3333, 1.0, 0.4374], ["Ga", 0.1667, 0.1667, 0.4374], ["Ga", 0.3333, 0.5, 0.4374], ["Ga", 0.5, 0.8333, 0.4374], ["Ga", 0.5, 0.3333, 0.4374], ["Ga", 0.6667, 0.6667, 0.4374], ["Ga", 0.8333, 1.0, 0.4374], ["Ga", 0.6667, 0.1667, 0.4374], ["Ga", 0.8333, 0.5, 0.4374], ["Ga", 0.0, 0.8333, 0.4374], ["Ga", 1.0, 0.3333, 0.4374], ["N", 0.0, 0.5, 0.4236], ["N", 0.1667, 0.8333, 0.4236], ["N", 0.0, 0.0, 0.4236], ["N", 0.1667, 0.3333, 0.4236], ["N", 0.3333, 0.6667, 0.4236], ["N", 0.3333, 0.1667, 0.4236], ["N", 0.5, 0.5, 0.4236], ["N", 0.6667, 0.8333, 0.4236], ["N", 0.5, 0.0, 0.4236], ["N", 0.6667, 0.3333, 0.4236], ["N", 0.8333, 0.6667, 0.4236], ["N", 0.8333, 0.1667, 0.4236], ["Ga", 0.0, 0.5, 0.3814], ["Ga", 0.1667, 0.8333, 0.3814], ["Ga", 0.0, 0.0, 0.3814], ["Ga", 0.1667, 0.3333, 0.3814], ["Ga", 0.3333, 0.6667, 0.3814], ["Ga", 0.3333, 0.1667, 0.3814], ["Ga", 0.5, 0.5, 0.3814], ["Ga", 0.6667, 0.8333, 0.3814], ["Ga", 0.5, 0.0, 0.3814], ["Ga", 0.6667, 0.3333, 0.3814], ["Ga", 0.8333, 0.6667, 0.3814], ["Ga", 0.8333, 0.1667, 0.3814], ["N", 0.1667, 0.6667, 0.3676], ["N", 0.3333, 1.0, 0.3676], ["N", 0.1667, 0.1667, 0.3676], ["N", 0.3333, 0.5, 0.3676], ["N", 0.5, 0.8333, 0.3676], ["N", 0.5, 0.3333, 0.3676], ["N", 0.6667, 0.6667, 0.3676], ["N", 0.8333, 1.0, 0.3676], ["N", 0.6667, 0.1667, 0.3676], ["N", 0.8333, 0.5, 0.3676], ["N", 0.0, 0.8333, 0.3676], ["N", 1.0, 0.3333, 0.3676], ["H", 0.3333, 1.0, 0.3455], ["H", 0.1667, 0.1667, 0.3455], ["H", 0.3333, 0.5, 0.3455], ["H", 0.5, 0.8333, 0.3455], ["H", 0.6667, 0.6667, 0.3455], ["H", 0.6667, 0.1667, 0.3455], ["H", 0.8333, 0.5, 0.3455], ["H", 0.0, 0.8333, 0.3455], ["H", 1.0, 0.3333, 0.3455], ["Ga", 0.001, 0.5032, 0.0015], ["Ga", 0.1626, 0.8315, 0.9998], ["Ga", 0.9959, 0.9953, 0.9998], ["Ga", 0.1577, 0.3321, 0.0016], ["Ga", 0.3326, 0.6653, 0.999], ["Ga", 0.332, 0.1676, 0.001], ["Ga", 0.4981, 0.499, 0.9982], ["Ga", 0.6642, 0.8273, 0.9993], ["Ga", 0.4975, 0.0007, 0.0005], ["Ga", 0.6773, 0.3325, 0.9984], ["Ga", 0.8311, 0.6664, 0.9992], ["Ga", 0.8278, 0.1546, 0.0041], ["N", 0.1686, 0.669, 0.0138], ["N", 0.3293, 0.9983, 0.0137], ["N", 0.1632, 0.1661, 0.0139], ["N", 0.329, 0.4972, 0.0134], ["N", 0.499, 0.8333, 0.0128], ["N", 0.5057, 0.3332, 0.0115], ["N", 0.664, 0.6627, 0.0137], ["N", 0.83, 0.9894, 0.0153], ["N", 0.6639, 0.1634, 0.0147], ["N", 0.8336, 0.5015, 0.0135], ["N", 0.9989, 0.8316, 0.014], ["N", 0.9916, 0.3311, 0.0151], ["Ga", 0.1676, 0.6676, 0.056], ["Ga", 0.3324, 0.9993, 0.056], ["Ga", 0.1657, 0.1662, 0.0561], ["Ga", 0.3332, 0.5, 0.0557], ["Ga", 0.5002, 0.8334, 0.0555], ["Ga", 0.5017, 0.3342, 0.055], ["Ga", 0.6666, 0.6663, 0.0556], ["Ga", 0.8329, 0.9974, 0.0568], ["Ga", 0.6657, 0.1666, 0.0565], ["Ga", 0.833, 0.5004, 0.0558], ["Ga", 0.9998, 0.833, 0.0559], ["Ga", 0.9992, 0.3335, 0.0568], ["N", 0.0, 0.5, 0.0699], ["N", 0.1667, 0.8333, 0.0699], ["N", 0.0, 0.0, 0.0699], ["N", 0.1667, 0.3333, 0.0699], ["N", 0.3333, 0.6667, 0.0699], ["N", 0.3333, 0.1667, 0.0699], ["N", 0.5, 0.5, 0.0699], ["N", 0.6667, 0.8333, 0.0699], ["N", 0.5, 0.0, 0.0699], ["N", 0.6667, 0.3333, 0.0699], ["N", 0.8333, 0.6667, 0.0699], ["N", 0.8333, 0.1667, 0.0699], ["Ga", 0.0, 0.5, 0.1121], ["Ga", 0.1667, 0.8333, 0.1121], ["Ga", 0.0, 0.0, 0.1121], ["Ga", 0.1667, 0.3333, 0.1121], ["Ga", 0.3333, 0.6667, 0.1121], ["Ga", 0.3333, 0.1667, 0.1121], ["Ga", 0.5, 0.5, 0.1121], ["Ga", 0.6667, 0.8333, 0.1121], ["Ga", 0.5, 0.0, 0.1121], ["Ga", 0.6667, 0.3333, 0.1121], ["Ga", 0.8333, 0.6667, 0.1121], ["Ga", 0.8333, 0.1667, 0.1121], ["N", 0.1667, 0.6667, 0.1259], ["N", 0.3333, 1.0, 0.1259], ["N", 0.1667, 0.1667, 0.1259], ["N", 0.3333, 0.5, 0.1259], ["N", 0.5, 0.8333, 0.1259], ["N", 0.5, 0.3333, 0.1259], ["N", 0.6667, 0.6667, 0.1259], ["N", 0.8333, 1.0, 0.1259], ["N", 0.6667, 0.1667, 0.1259], ["N", 0.8333, 0.5, 0.1259], ["N", 0.0, 0.8333, 0.1259], ["N", 1.0, 0.3333, 0.1259], ["Ga", 0.1667, 0.6667, 0.1682], ["Ga", 0.3333, 1.0, 0.1682], ["Ga", 0.1667, 0.1667, 0.1682], ["Ga", 0.3333, 0.5, 0.1682], ["Ga", 0.5, 0.8333, 0.1682], ["Ga", 0.5, 0.3333, 0.1682], ["Ga", 0.6667, 0.6667, 0.1682], ["Ga", 0.8333, 1.0, 0.1682], ["Ga", 0.6667, 0.1667, 0.1682], ["Ga", 0.8333, 0.5, 0.1682], ["Ga", 0.0, 0.8333, 0.1682], ["Ga", 1.0, 0.3333, 0.1682], ["N", 0.0, 0.5, 0.182], ["N", 0.1667, 0.8333, 0.182], ["N", 0.0, 0.0, 0.182], ["N", 0.1667, 0.3333, 0.182], ["N", 0.3333, 0.6667, 0.182], ["N", 0.3333, 0.1667, 0.182], ["N", 0.5, 0.5, 0.182], ["N", 0.6667, 0.8333, 0.182], ["N", 0.5, 0.0, 0.182], ["N", 0.6667, 0.3333, 0.182], ["N", 0.8333, 0.6667, 0.182], ["N", 0.8333, 0.1667, 0.182], ["Ga", 0.0, 0.5, 0.2242], ["Ga", 0.1667, 0.8333, 0.2242], ["Ga", 0.0, 0.0, 0.2242], ["Ga", 0.1667, 0.3333, 0.2242], ["Ga", 0.3333, 0.6667, 0.2242], ["Ga", 0.3333, 0.1667, 0.2242], ["Ga", 0.5, 0.5, 0.2242], ["Ga", 0.6667, 0.8333, 0.2242], ["Ga", 0.5, 0.0, 0.2242], ["Ga", 0.6667, 0.3333, 0.2242], ["Ga", 0.8333, 0.6667, 0.2242], ["Ga", 0.8333, 0.1667, 0.2242], ["N", 0.1667, 0.6667, 0.238], ["N", 0.3333, 1.0, 0.238], ["N", 0.1667, 0.1667, 0.238], ["N", 0.3333, 0.5, 0.238], ["N", 0.5, 0.8333, 0.238], ["N", 0.5, 0.3333, 0.238], ["N", 0.6667, 0.6667, 0.238], ["N", 0.8333, 1.0, 0.238], ["N", 0.6667, 0.1667, 0.238], ["N", 0.8333, 0.5, 0.238], ["N", 0.0, 0.8333, 0.238], ["N", 1.0, 0.3333, 0.238], ["H", 0.3333, 1.0, 0.2601], ["H", 0.1667, 0.1667, 0.2601], ["H", 0.3333, 0.5, 0.2601], ["H", 0.5, 0.8333, 0.2601], ["H", 0.6667, 0.6667, 0.2601], ["H", 0.6667, 0.1667, 0.2601], ["H", 0.8333, 0.5, 0.2601], ["H", 0.0, 0.8333, 0.2601], ["H", 1.0, 0.3333, 0.2601], ["O", 0.1775, 0.3338, 0.6428], ["O", 0.1924, 0.231, 0.6999], ["O", 0.4817, 0.0014, 0.6449], ["O", 0.4798, 0.3423, 0.8609], ["O", 0.1551, 0.016, 0.916], ["Hf", 0.8409, 0.3279, 0.6727], ["O", 0.0072, 0.3256, 0.6955], ["O", 0.8743, 0.1955, 0.6466], ["O", 0.3297, 0.6687, 0.9589], ["O", 0.0112, 0.6682, 0.9082], ["O", 0.1553, 0.384, 0.7431], ["Ga", 0.7711, 0.3985, 0.8237], ["O", 0.8646, 0.7025, 0.6458], ["O", 0.0893, 0.2095, 0.7827], ["Hf", 0.059, 0.1653, 0.7359], ["O", 0.4845, 0.5191, 0.7536], ["Hf", 0.513, 0.7148, 0.7263], ["Hf", 0.3053, 0.3619, 0.7838], ["Hf", 0.9295, 0.3078, 0.943], ["O", 0.0996, 0.3005, 0.9629], ["Hf", 0.048, 0.1984, 0.6681], ["O", 0.6954, 0.8123, 0.7601], ["O", 0.2521, 0.7736, 0.8554], ["O", 0.3086, 0.6168, 0.9044], ["O", 0.4389, 0.7698, 0.8026], ["O", 0.5959, 0.2304, 0.8219], ["O", 0.4791, 0.4767, 0.8094], ["O", 0.4739, 0.7268, 0.8551], ["Hf", 0.2757, 0.6219, 0.8296], ["Hf", 0.9627, 0.5373, 0.8723], ["O", 0.8763, 0.1559, 0.7527], ["O", 0.0315, 0.8824, 0.8659], ["Hf", 0.1736, 0.3875, 0.8845], ["Hf", 0.3835, 0.3642, 0.716], ["O", 0.5522, 0.0024, 0.859], ["O", 0.306, 0.1582, 0.9611], ["Hf", 0.9692, 0.0099, 0.8759], ["O", 0.2898, 0.2241, 0.7511], ["O", 0.5439, 0.9228, 0.743], ["Ga", 0.3005, 0.2148, 0.8467], ["O", 0.1776, 0.6798, 0.8007], ["O", 0.5113, 0.5184, 0.6452], ["O", 0.3314, 0.0653, 0.8558], ["Hf", 0.6309, 0.8913, 0.8309], ["Hf", 0.0988, 0.5153, 0.7209], ["O", 0.8506, 0.6843, 0.9602], ["O", 0.0383, 0.9851, 0.7526], ["O", 0.4044, 0.0076, 0.6992], ["O", 0.502, 0.3065, 0.6998], ["O", 0.9698, 0.502, 0.6447], ["Hf", 0.4245, 0.8344, 0.884], ["Hf", 0.3241, 0.8005, 0.7708], ["Ga", 0.6227, 0.1727, 0.9374], ["Hf", 0.4969, 0.1791, 0.6683], ["O", 0.4926, 0.7978, 0.69], ["Hf", 0.2046, 0.0198, 0.7781], ["O", 0.6665, 0.7223, 0.8237], ["O", 0.2062, 0.4603, 0.8006], ["O", 0.4864, 0.0341, 0.961], ["Ga", 0.5719, 0.1303, 0.7893], ["O", 0.3206, 0.4706, 0.8538], ["O", 0.1397, 0.2001, 0.8634], ["Ga", 0.4847, 0.6492, 0.6623], ["O", 0.741, 0.3215, 0.9602], ["O", 0.9852, 0.1553, 0.9128], ["Ga", 0.5604, 0.0884, 0.7238], ["O", 0.3118, 0.6653, 0.7407], ["O", 0.2974, 0.8442, 0.9136], ["O", 0.5766, 0.8624, 0.9121], ["Ga", 0.1746, 0.8848, 0.8463], ["Hf", 0.5256, 0.5539, 0.8548], ["Hf", 0.7681, 0.9784, 0.9312], ["O", 0.2729, 0.3491, 0.915], ["O", 0.1585, 0.8301, 0.9583], ["Hf", 0.3179, 0.0112, 0.9347], ["O", 0.5629, 0.6018, 0.896], ["Hf", 0.0075, 0.6674, 0.6712], ["O", 0.669, 0.8134, 0.646], ["O", 0.9533, 0.7828, 0.6976], ["O", 0.4154, 0.5449, 0.6988], ["Hf", 0.3517, 0.8388, 0.6712], ["O", 0.8552, 0.8766, 0.91], ["O", 0.175, 0.8121, 0.6465], ["O", 0.3482, 0.167, 0.6447], ["O", 0.3534, 0.6855, 0.6441], ["O", 0.9238, 0.014, 0.7042], ["O", 0.6274, 0.2042, 0.7544], ["O", 0.92, 0.501, 0.6997], ["O", 0.9843, 0.0097, 0.646], ["Hf", 0.4902, 0.648, 0.9316], ["O", 0.4872, 0.5182, 0.9599], ["Hf", 0.8345, 0.8433, 0.669], ["O", 0.8202, 0.1182, 0.9651], ["Hf", 0.1713, 0.6437, 0.9317], ["O", 0.9552, 0.6127, 0.835], ["O", 0.6772, 0.1831, 0.6938], ["Hf", 0.9915, 0.6652, 0.7891], ["O", 0.6688, 0.0297, 0.7987], ["O", 0.761, 0.3768, 0.866], ["O", 0.6555, 0.8166, 0.9591], ["O", 0.0248, 0.5054, 0.9617], ["O", 0.0381, 0.4384, 0.9094], ["Ga", 0.7166, 0.9954, 0.7624], ["Hf", 0.1558, 0.1826, 0.9384], ["O", 0.7565, 0.1608, 0.9166], ["Hf", 0.9746, 0.8127, 0.9324], ["O", 0.2889, 0.193, 0.8075], ["Hf", 0.6506, 0.6171, 0.7861], ["O", 0.3837, 0.0056, 0.7828], ["O", 0.1, 0.8801, 0.8097], ["O", 0.0997, 0.4888, 0.8564], ["O", 0.9915, 0.9878, 0.9598], ["O", 0.8097, 0.9804, 0.8529], ["O", 0.7549, 0.5201, 0.7997], ["O", 0.6757, 0.3141, 0.6459], ["O", 0.0075, 0.5119, 0.7596], ["O", 0.4908, 0.1458, 0.9091], ["Hf", 0.8742, 0.8261, 0.7319], ["O", 0.1519, 0.8193, 0.7601], ["Hf", 0.0091, 0.3409, 0.7808], ["Hf", 0.5455, 0.191, 0.8645], ["O", 0.8528, 0.6981, 0.7639], ["O", 0.1792, 0.6866, 0.6941], ["O", 0.8863, 0.3411, 0.8101], ["O", 0.7011, 0.7513, 0.7052]]}, "definitions": "The barrier for holes is the channel's valence edge less the insulator's, and that for electrons is the insulator's conduction edge less the channel's. By our own rule, the glass's valence edge passes over one filled level for every 20 anions, which in oxides usually puts it 0.2 to 0.7 eV under the highest, and with nitrogen can put it further. Its conduction edge passes over up to as many empty levels that are spread over fewer than ten atoms.", "run_times": ["r²SCAN and HSE06 on the channel's crystal (4 atoms): 11 s on 16 vCPUs (Intel Xeon).", "melt, quench and vibrations of the glass with PET-MAD, 6 runs (116 atoms): 2,748 to 3,529 s each on 4 vCPUs (AMD EPYC).", "r²SCAN relaxation of the glass in the DFT code, 6 runs (116 atoms): 183 to 1,103 s each on 16 vCPUs (AMD EPYC).", "levels of the glass in the DFT code, once with HSE06 and twice with dielectric-dependent PBE0, 6 runs (116 atoms): 951 to 1,694 s each on 16 vCPUs (AMD EPYC).", "melt and quench of the insulator on the channel with PET-MAD, 10 runs (293 atoms): 785 to 4,242 s each on 16 vCPUs (AMD EPYC, Intel Xeon).", "r²SCAN relaxation of the stack in the DFT code, 10 runs (383 atoms): 478 to 972 s each on 16 vCPUs (AMD EPYC)."]}